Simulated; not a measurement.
{"formula": "CuAs2F8", "space_group": "C2/m", "property": "refractive index and optical absorption", "method": {"name": "r²SCAN+rVV10 by independent particles, moved to HSE06's gap, without excitons, local fields, phonons or spin–orbit coupling", "program": "dft", "known_error": "We have no test on magnets, and in our tests on 54 other crystals with direct gaps over 1.2 eV, it missed the refractive index measured below the gap by 3% on average."}, "notes": ["The onsets share the error of HSE06's gap. In our tests on 44 magnetic insulators of 3d metals, HSE06 missed the measured gap, mostly an edge of absorption, by 0.7 eV on average, and was usually too wide.", "The remaining notes are on the crystal's structure and ground state.", "Without a U, the gap in r²SCAN+rVV10 of a compound with moments on an open d shell can be several times too narrow.", "r²SCAN+rVV10 can choose the wrong magnetic order, or give one to a crystal that really has none."], "caution": "Some of these results are doubtful; see the notes after them.", "values": {"refractive_index_at_long_wavelengths": 1.54, "electronic_permittivity": 2.38, "refractive_index_at_589_nm": 1.56, "refractive_index_at_589_nm_by_polarisation": {"at 42° from c": 1.51, "along b": 1.51, "at 30° from a": 1.66}, "birefringence_at_long_wavelengths": 0.136, "birefringence_at_589_nm": 0.151, "abbe_number": 39, "onset_of_direct_absorption_at_1_per_μm_eV": 4.54, "onset_above_band_gap_eV": 0.21, "onset_of_direct_absorption_at_10_per_μm_eV": 4.58, "direct_absorption_at_589_nm_per_μm": 0, "efficiency_of_an_ideal_solar_cell_0.5_μm_thick_by_direct_absorption_percent": 0.0}, "structure": {"cell": {"a": 9.407, "b": 7.562, "c": 4.753, "beta": 101.52}, "sites": [["Cu", "2a", 0, 0, 0], ["As", "4i", 0.2858, 0, 0.4839], ["F", "4i", 0.1149, 0, 0.7393], ["F", "4i", 0.393, 0, 0.218], ["F", "8j", 0.1668, 0.1618, 0.2824]], "relaxed_in": "r²SCAN+rVV10", "starting_structure": "a calculated one from the Alexandria database"}, "ground_state": {"method": "r²SCAN+rVV10", "program": "dft", "energy_above_hull_meV_per_atom": 120, "magnetic_order": "antiferromagnetic"}, "notes_on_the_results": {"notes": ["Every transition is moved up by 2.38 eV, which makes the least direct gap 4.35 eV, as in HSE06. That is also its band gap, to within 0.02 eV.", "The transition across r²SCAN+rVV10's least direct gap is forbidden or nearly so: its Kane energy 2|p|²/m is under 0.01 eV. No transition at that point up to 3.0 eV higher has a mean Kane energy of 1 eV.", "Some polarisation reaches 1 per μm at 4.36 eV, and at 4.59 eV all of them do, a spread of 0.22 eV. The first polarisation lies at 46° from a and the last perpendicular to the bc plane, 32° apart. In between, the strongest absorption falls back to 0.29 per μm, at 4.52 eV.", "Up to 11 eV, the mean ε₂, smoothed by 0.1 eV, has 5 peaks, of which the lowest in energy and the most prominent are 0.40 at 4.6 eV, 1.4 at 5.2 eV, 0.42 at 6.4 eV and 2.6 at 9.8 eV.", "The shift exceeds the gap that it corrects, so the strength of the absorption near the edge is uncertain. Where that absorption is strong, the index is uncertain too, even at long wavelengths. In a magnet one shift for all transitions is crude, and those within an ion's own shell, which colour many such crystals, are missing. Local fields would lower the index and the absorption most for light polarised perpendicular to its chains."]}, "run_times": {"this_property": ["HSE06 single point with band energies (22 atoms, 3×3×3 k-mesh, bands at 6 k-points, spin-polarised): 48 s on 16 vCPUs (AMD EPYC).", "r²SCAN+rVV10 single point with independent-particle optics (22 atoms, 120 k-points, 175 bands, k·p interpolation between the k-points, spin-polarised): 76 s on 16 vCPUs (AMD EPYC).", "r²SCAN+rVV10 single point with independent-particle optics (22 atoms, 120 k-points, 1 k-point for the optics, 33 empty bands, spin-polarised): 44 s on 16 vCPUs (AMD EPYC).", "Together these used 45 vCPU-minutes."]}}